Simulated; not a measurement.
{"formula": "NbFe4Ga", "space_group": "F-43m", "property": "magnetocrystalline anisotropy and orbital moments", "method": {"name": "r²SCAN with spin–orbit coupling, by second variation with a local stand-in for r²SCAN's exchange–correlation kernel in the spins' response", "program": "dft", "known_error": "We haven't tested its orbital moments against measurements."}, "notes": ["Orbital moments are means over a site's atoms, within atomic spheres, in second variation, and positive where parallel to the atom's spin.", "The finest k-mesh has 512 points, with 55 empty bands and a smearing of 0.1 eV.", "The remaining notes are on the crystal's structure and ground state.", "r²SCAN puts the magnetic metals Cr, Fe and Co too low in energy beside many of their compounds, so one that has been made can seem unstable, most of all where that element is among its competing phases.", "r²SCAN can give a metal moments that are too large, or that the real one lacks, and can choose the wrong order."], "structure": {"cell": {"a": 6.795}, "sites": [["Nb", "4a", 0, 0, 0], ["Fe", "16e", 0.6245, 0.6245, 0.6245], ["Ga", "4c", 0.25, 0.25, 0.25]], "relaxed_in": "r²SCAN", "starting_structure": "a calculated one from the Alexandria database"}, "values": {"anisotropy_constant_MJ_per_m3": null, "spin_magnetisation_T": 1.17, "orbital_moments_μB": {"spins along a": {"Nb": -0.024, "Fe": 0.042}}}, "ground_state": {"method": "r²SCAN", "program": "dft", "energy_above_hull_meV_per_atom": 98, "magnetic_order": "ferrimagnetic"}, "notes_on_the_results": {"notes": ["Spin–orbit coupling is added to the collinear state by second variation. In r²SCAN the spin moments within atomic spheres are Nb −0.98, Fe 2.41, Ga −0.08 μB.", "The crystal and its order are cubic, so to second order in the coupling no direction is favoured. The fourth-order constant that is left isn't calculated. In a metal it is usually some hundredths of a MJ/m³, but can be much more where an atom has a large orbital moment."]}, "run_times": {"this_property": ["r²SCAN single point with force-theorem magnetic anisotropy (6 atoms, 8×8×8 k-mesh, spin-polarised): 33 s on 4 vCPUs (AMD EPYC)."]}}